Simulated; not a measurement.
{"formula": "La2IrAu3Ge4", "space_group": "P4mm", "property": "electron–phonon coupling and superconductivity", "method": {"name": "Harmonic phonons and their coupling to the electrons by linear response in PBEsol, with spin–orbit coupling, and then the isotropic Eliashberg equations, with an assumed μ* of 0.13, the conventional value (arXiv:cond-mat/9604124), which we take at the phonons' root mean square energy", "program": "dft", "known_error": "In our tests on 11 heavy superconductors it gave 0.4 to 3.4 times the measured transition temperatures, and typically 0.8 times."}, "notes": ["The mesh of phonons stands for a supercell 13 Å wide. The electrons' smearing of 0.4 eV, with which the phonons were calculated, can hide a weak charge-density wave. For the sums over the Fermi surface, the phonons and their coupling were interpolated onto a much denser mesh.", "Our own script gets the gap at 0 K, which is Δ and not 2Δ, from the isotropic transition by Mitrović's fit, the coherence length from that gap, and the penetration depth from λ and the plasma energy, as means over directions for a crystal without defects.", "It's in PBEsol since we don't run r²SCAN's linear response with spin–orbit coupling."], "caution": "Some of these results are doubtful; see the notes after them.", "values": {"electron_phonon_coupling_lambda": 0.44, "lambda_by_the_element_that_moves": {"La": 0.08, "Ir": 0.04, "Au": 0.19, "Ge": 0.14}, "three_lowest_branches_share_of_lambda_percent": 24, "most_strongly_coupled_share_of_the_zone_that_gives_half_of_lambda_percent": 44, "superconducting_temperature_K": 0.36, "superconducting_temperature_at_other_mu_star_K": {"0.10": 0.72, "0.16": 0.15}, "superconducting_temperature_anisotropic_K": 0.36, "superconducting_temperature_by_mcmillans_formula_K": 0.43, "superconducting_temperature_by_allen_and_dynes_formula_K": 0.44, "superconducting_gap_meV": 0.055, "london_penetration_depth_nm": 58, "coherence_length_nm": 1600, "sommerfeld_coefficient_with_phonon_enhancement_mJ_per_K2_per_mol_of_formula_units": 12, "states_of_both_spins_at_fermi_level_per_eV_per_atom": 0.34, "plasma_energy_eV": 4.1, "root_mean_square_fermi_speed_1e6_m_per_s": 0.62, "coupling_weighted_logarithmic_mean_phonon_energy_meV": 9.8, "coupling_weighted_root_mean_square_phonon_energy_meV": 13, "lambda_times_mean_square_phonon_energy_meV2": 79, "phonon_energy_below_which_half_of_lambda_lies_meV": 8.9, "highest_phonon_energy_meV": 31}, "structure": {"cell": {"a": 4.461, "c": 10.261}, "sites": [["La", "1a", 0, 0, 0], ["La", "1b", 0.5, 0.5, 0.4898], ["Ir", "1a", 0, 0, 0.3552], ["Au", "1b", 0.5, 0.5, 0.117], ["Au", "2c", 0.5, 0, 0.7392], ["Ge", "1a", 0, 0, 0.5909], ["Ge", "1b", 0.5, 0.5, 0.8729], ["Ge", "2c", 0.5, 0, 0.2501]], "relaxed_in": "r²SCAN", "starting_structure": "a guess, made by putting other elements into another crystal's structure, and relaxing or resizing it with learned potentials"}, "ground_state": {"method": "r²SCAN", "program": "dft", "energy_above_hull_meV_per_atom": 0, "magnetic_order": "none"}, "notes_on_the_results": {"notes": ["The values aren't for the structure given, but for the one to which it relaxes again in PBEsol without spin–orbit coupling, where its volume is 2.5% smaller.", "The anisotropic transition temperature is from equations that let the gap vary over the Fermi surface, and follow the density of states away from the Fermi level. At a quarter of that temperature, the middle 90% of the states at the Fermi level have gaps of 0.046 to 0.063 meV, a spread of 32% of their mean. With a transition under 1 K, that spread is unsure, and isn't among the values.", "With an eighth of the points on the mesh for the Fermi surface, λ comes out within 1%, and the transition within 0.1 K. The full mesh's density of states is within 3% of the converged one. The phonons' own mesh wasn't refined. At q = (0, 0, 0.5), q = (0.5, 0, 0.5) and q = (0.5, 0.5, 0.5) in the reciprocal axes of the cell that is given, where a distortion would double the primitive cell, the phonons are merely interpolated, so an instability there could be missed."]}, "run_times": {"this_property": ["PBEsol single point, 2 runs (10 atoms): 7 s (75 k-points) and 31 s (432 k-points) on 4 vCPUs (Intel Xeon).", "PBEsol relaxation (10 atoms, 196 k-points, 5 steps): 35 s on 4 vCPUs (Intel Xeon).", "PBEsol+SOC DFPT electron–phonon coupling with its ground state, Boltzmann resistivity and Eliashberg equations (10 atoms, 216 k-points, 8-point q-mesh, 4,096-point fine k- and q-mesh): 2.4 h on 60 vCPUs (Intel Xeon).", "Together these used 144 vCPU-hours."]}}